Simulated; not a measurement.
{"formula": "NaFeUN3", "space_group": "P2_1/m", "property": "relaxed structure and formation energy", "method": {"name": "r²SCAN", "program": "dft", "known_error": "On compounds of Pa to Cm in our tests, with or without rVV10, it missed over 50 measured formation enthalpies by 0.07 to 0.08 eV per atom and 147 volumes by 2.2% on average. Its competing phases and elements may have used any of our builds. Put on one zero, their energies agreed within 0.13 meV per atom in nine of ten, but about one magnetic run in fifty ended in another state."}, "notes": ["A learned potential took the relaxation's first steps, and DFT finished it. No distortion of lower symmetry was looked for, except any that an order of spins or orbitals brings, so the crystal may be unstable against one.", "The values with spin–orbit coupling rest on a further run, with no atom moved and the spins started along c. All the others leave it out. With Pa to Cm we haven't tested the coupling's effect on the formation energy against measurement, and it can differ much between functionals and between programs.", "The hull is built from a list of measured and predicted phases of these elements, in the same method. Most of those were relaxed by a learned potential and then loosely by DFT, which in a few left the potential's cell as it was.", "In our tests the cohesive energies of 22 transition metals missed by 0.4 eV per atom on average, and a compound carries its elements' errors in proportion.", "In our tests the cohesive energies of Th to Cm missed by up to 1 eV per atom.", "A label such as N1 counts that element's sites, in the structure's order.", "Our list of phases has no other structure of this formula, so none was compared.", "A partly filled 5f shell has several states in r²SCAN, and a calculation can end in one that is up to 0.1 eV per atom above the lowest, with another gap and another ranking of the magnetic orders. In our tests against measurement, r²SCAN bound U₂N₃ too strongly, by 0.12 to 0.15 eV per atom, though it had UN's formation energy right.", "The moments on uranium are the spins alone, without the orbital moment, which opposes the spin and is usually as large or larger. The real moments on uranium, and their order, may be quite different, or they may vanish.", "Uranium has no stable isotope, so this crystal is radioactive.", "With spin–orbit coupling a gap in r²SCAN is usually too narrow, so it needn't be nearer the real one than the gap without.", "r²SCAN can choose the wrong magnetic order, or give one to a crystal that really has none."], "structure": {"cell": {"a": 6.81, "b": 3.53, "c": 8.495, "beta": 102.21}, "sites": [["Na", "2e", 0.165, 0.25, 0.1508], ["Fe", "2e", 0.0381, 0.25, 0.6125], ["U", "2e", 0.6642, 0.25, 0.1518], ["N", "2e", 0.1285, 0.25, 0.8404], ["N", "2e", 0.5502, 0.25, 0.8848], ["N", "2e", 0.8737, 0.25, 0.4066]], "relaxed_in": "r²SCAN", "before_relaxation": {"source": "a calculated one from the Alexandria database", "left_out_as_compressed": true, "compared_with": "the relaxed cell, which is over 3% larger"}}, "values": {"formation_energy_eV_per_atom": -0.789, "energy_above_hull_meV_per_atom": 110, "cohesive_energy_eV_per_atom": 5.05, "band_gap_eV": 0.51, "gap_is_direct": false, "least_direct_gap_eV": 0.58, "density_g_per_cm3": 5.97, "volume_Å3_per_atom": 16.63, "magnetic_order": "antiferromagnetic", "kind_of_order_is_decided_in_this_method": true, "net_moment_μB_per_formula_unit": 0.0, "formation_energy_with_spin_orbit_eV_per_atom": -0.812, "band_gap_with_spin_orbit_eV": 0.4, "dimensions_of_bonding": 3, "is_polar": false, "nearest_neighbours_Å": {"Fe–N": 1.87, "U–N": 2.24, "Na–N": 2.6}, "neighbours": {"Na": "5 N (1 at 2.60, 2 at 2.68 and 2 at 2.69 Å) [distorted NaN₅ square pyramid; 1 more N at 3.24 Å]", "Fe": "4 N (1 at 1.87, 2 at 1.88 and 1 at 1.90 Å), 2 Fe at 2.57 Å and 2 U at 3.08 Å", "U": "6 N at 2.24 to 2.33 Å, 2 Fe at 3.08 Å, 4 Na (1 at 3.40, 1 at 3.41 and 2 at 3.51 Å) and 4 U (2 at 3.51 and 2 at 3.53 Å)", "N1": "1 Fe at 1.90 Å, 2 U at 2.25 Å and 3 Na (1 at 2.60 and 2 at 2.68 Å)", "N2": "3 U (1 at 2.24 and 2 at 2.27 Å) and 2 Na at 2.69 Å", "N3": "3 Fe (1 at 1.87 and 2 at 1.88 Å) and 1 U at 2.33 Å"}, "shortest_distances_of_other_pairs_Å": {"Na–Fe": 3.2, "Na–Na": 3.51}, "lowest_mixture_of_other_formulas": [{"formula": "NaUN2", "space_group": "R-3m", "share_of_atoms": 0.667, "formation_energy_eV_per_atom": -1.274, "structure_is_from": "Alexandria"}, {"formula": "FeN", "space_group": "F-43m", "share_of_atoms": 0.333, "formation_energy_eV_per_atom": -0.15, "structure_is_from": "the Materials Project"}], "energy_above_that_mixture_meV_per_atom": 110}, "notes_on_the_results": {"notes": ["Through its 5 N, Na shares edges with 4 Na and 4 U, and corners with 3 Fe and 4 U. Through its 4 N, Fe shares edges with 2 Fe and 2 U, and corners with 3 Na, 2 Fe (Fe–N–Fe 139°) and 1 U. Through its 6 N, U shares edges with 4 Na, 2 Fe and 4 U, and corners with 4 Na and 1 Fe.", "The formation energy is relative to bcc Na, ferromagnetic bcc Fe, α-U and N₂ molecules.", "The band gap is indirect, from the zone-boundary point k = (0.5, 0.5, 0) to a point near k = (0.5, 0.32, 0). The least direct gap lies at a point near k = (0.5, 0.36, 0). r²SCAN puts the filled 5f levels of uranium too high and the empty ones too low, so the real gap may be much wider than r²SCAN's. Here k is in the reciprocal axes of the conventional cell.", "Spin–orbit coupling changes the gap by at most a third, and on average narrows the direct gaps by under a third of the least one, so the bands are taken not to be inverted by it."]}, "run_times": {"relaxation_and_ground_state": ["The learned potential PET-OMat, first guess at the structure, which DFT may not use (12 atoms): 8 s on 4 vCPUs (Intel Xeon).", "r²SCAN single point, 3 runs (12 atoms): from 12 s (160 k-points, light settings) to 22 s (60 k-points, spin-polarised) on 4 vCPUs (Intel Xeon), summing to 50 s.", "r²SCAN single point, 44 runs (spin-polarised): from 6 s (12 atoms, 150 k-points, light settings) to 2.3 min (48 atoms, 60 k-points, light settings) on 16 vCPUs (Intel Xeon), summing to 17 min.", "r²SCAN relaxation, 11 runs: from 19 s (12 atoms, 100 k-points, 2 steps) to 9.9 min (24 atoms, 120 k-points, spin-polarised, 14 steps) on 16 vCPUs (Intel Xeon), summing to 46 min.", "r²SCAN single point with band energies, 3 runs (12 atoms, 210 k-points, spin-polarised): from 24 s (bands at 9 k-points) to 41 s (bands at 185 k-points) on 16 vCPUs (Intel Xeon), summing to 1.7 min.", "r²SCAN single point with band energies (12 atoms, 60 k-points, bands at 15 k-points, spin-polarised): 33 s on 4 vCPUs (Intel Xeon).", "r²SCAN+SOC single point with band energies, 2 runs (12 atoms, 60 k-points): 44 s (bands at 15 k-points) and 55 s (with a search for the band edges over many further k-points) on 16 vCPUs (Intel Xeon).", "Together these used 18 vCPU-hours."]}}